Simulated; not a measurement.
{"formula": "C29H32N4O4", "space_group": "I-4", "property": "relaxed structure and formation energy", "method": {"name": "r²SCAN+rVV10", "program": "dft", "known_error": "On molecular and organic crystals with hydrogen in our tests, none with a Hubbard U, it put 14 formation energies 0.1 eV per atom below their measured enthalpies, and made volumes 5% too small, on average. Its competing phases and elements may have used any of our builds. Put on one zero, their energies agreed within 0.13 meV per atom in nine of ten, but about one magnetic run in fifty ended in another state."}, "notes": ["The hull is built from a list of measured and predicted phases of these elements, in the same method. Most of those were relaxed by a learned potential and then loosely by DFT, which in a few left the potential's cell as it was.", "The formation energy leaves out zero-point energy, which matters with so much hydrogen, and in our tests those of compounds rich in N–H bonds lay 0.06 to 0.19 eV per atom below their measured enthalpies.", "The cohesive energy is relative to free atoms, and not to free molecules.", "An organic compound can lie far above the hull and still keep, since its bonds change only over high barriers.", "The groups are judged by their atoms' distances, and leave out bonds to metals.", "A label such as C1 counts that element's sites, in the structure's order.", "The formation energy is relative to graphite, H₂ molecules, O₂ molecules and N₂ molecules.", "Our list of phases has no other structure of this formula, so none was compared.", "In a crystal of molecules, the gap in r²SCAN+rVV10 was typically 35 to 45% narrower than by G₀W₀ in our tests."], "structure": {"cell": {"a": 12.533, "c": 8.123}, "sites": [["C", "2a", 0, 0, 0], ["C", "8g", -0.0023, 0.1012, 0.1045], ["C", "8g", 0.0539, 0.7242, 0.312], ["C", "8g", 0.0684, 0.649, 0.4364], ["C", "8g", 0.0994, 0.825, 0.3278], ["C", "8g", 0.1288, 0.6714, 0.577], ["C", "8g", 0.1601, 0.8484, 0.467], ["C", "8g", 0.1756, 0.7728, 0.5889], ["H", "8g", -0.0103, 0.1704, 0.0228], ["H", "8g", -0.005, 0.2963, 0.2067], ["H", "8g", 0.0211, 0.3751, 0.8175], ["H", "8g", 0.0301, 0.5719, 0.4249], ["H", "8g", 0.0719, 0.1086, 0.1747], ["H", "8g", 0.072, 0.1928, 0.5197], ["H", "8g", 0.1111, 0.2995, 0.7197], ["H", "8g", 0.2229, 0.7927, 0.6966], ["O", "8g", 0.0901, 0.9053, 0.2149], ["N", "8g", 0.0998, 0.3639, 0.7926]], "relaxed_in": "r²SCAN+rVV10", "before_relaxation": {"source": "a measured one from the Crystallography Open Database", "space_group": "I-4", "cell": {"a": 12.709, "c": 8.215}, "sites": [["C", "2a", 0, 0, 0], ["C", "8g", 0.0019, 0.0996, 0.1041], ["C", "8g", 0.0436, 0.7261, 0.3086], ["C", "8g", 0.0595, 0.6497, 0.427], ["C", "8g", 0.094, 0.8216, 0.3216], ["C", "8g", 0.1261, 0.6661, 0.5571], ["C", "8g", 0.1594, 0.8401, 0.4533], ["C", "8g", 0.1757, 0.7633, 0.5687], ["H", "8g", 0.0006, 0.1639, 0.032], ["H", "8g", 0.0058, 0.2882, 0.222], ["H", "8g", 0.0224, 0.3839, 0.861], ["H", "8g", 0.0242, 0.5837, 0.419], ["H", "8g", 0.0661, 0.1026, 0.167], ["H", "8g", 0.087, 0.194, 0.536], ["H", "8g", 0.0952, 0.298, 0.75], ["H", "8g", 0.22, 0.7771, 0.655], ["O", "8g", 0.0858, 0.9026, 0.2112], ["N", "8g", 0.0914, 0.3616, 0.8178]]}}, "values": {"formation_energy_eV_per_atom": -0.138, "energy_above_hull_meV_per_atom": 192, "cohesive_energy_eV_per_atom": 4.9, "band_gap_eV": 3.33, "gap_is_direct": false, "least_direct_gap_eV": 3.35, "density_g_per_cm3": 1.3, "volume_Å3_per_atom": 9.25, "magnetic_order": "none", "covalent_groups_of_non_metals_per_formula_unit": {"C29H32N4O4": 1}, "dimensions_of_bonding": 0, "is_polar": false, "nearest_neighbours_Å": {"H–N": 1.01, "C–H": 1.08, "C–O": 1.37, "C–C": 1.38, "C–N": 1.39}, "neighbours": {"C1": "4 C at 1.53 Å", "C2": "2 H at 1.10 Å (109° apart), 1 O at 1.42 Å and 1 C at 1.53 Å (O–C–C 109°)", "C3, C4, C7 and C8": "1 H at 1.08 to 1.09 Å and 2 C at 1.38 to 1.40 Å (C–C–C 120 to 122°)", "C5": "1 O at 1.37 Å and 2 C at 1.39 Å", "C6": "1 N at 1.39 Å and 2 C at 1.40 Å", "H1, H2, H4, H5, H6 and H8": "1 C at 1.08 to 1.10 Å", "H3": "1 N at 1.02 Å, facing 1 N at 2.19 Å (N–H···N 144°)", "H7": "1 N at 1.01 Å, facing 1 O at 2.69 Å (N–H···O 131°)", "O": "2 C at 1.37 and 1.42 Å (117° apart)", "N": "2 H at 1.01 and 1.02 Å (111° apart) and 1 C at 1.39 Å"}, "lowest_mixture_of_other_formulas": [{"formula": "NH3·H2O", "space_group": "Pbca", "share_of_atoms": 0.406, "formation_energy_eV_per_atom": -0.675}, {"formula": "C", "share_of_atoms": 0.377}, {"formula": "CH4", "space_group": "I-43m", "share_of_atoms": 0.217, "formation_energy_eV_per_atom": -0.258, "structure_is_from": "the Materials Project"}], "energy_above_that_mixture_meV_per_atom": 192}, "measured": ["Measured at 220 K: a = 12.709 Å and c = 8.215 Å (Cryst. Growth & Design, 2005; COD 4500069). The relaxed volume is 3.8% smaller. In the measured cell, the relaxed fractional coordinates put every atom but H within 0.24 Å of its measured place, and every H within 0.40 Å. A measured place of H is often rough, above all where it was found with X-rays, which hardly see H and put it too near the atom that it is bonded to."], "notes_on_the_results": {"notes": ["DFT reaches this structure both by itself and after a learned potential has taken the relaxation's first steps. No distortion of lower symmetry was looked for, except any that an order of spins or orbitals brings, so the crystal may be unstable against one.", "The strongest bonds, judged by their lengths, form separate C₂₉H₃₂O₄N₄ groups, and the shortest contact between those is H–H at 1.95 Å. Between atoms other than H it is N–N at 3.07 Å.", "No moments survive from a start with parallel spins.", "The band gap is indirect, from a point near k = (0, 0, 0.62) to the zone-boundary point k = (0.5, 0.5, 0.5). The least direct gap lies at the zone-boundary point k = (0.5, 0.5, 0.5). Here k is in the reciprocal axes of the conventional cell."]}, "run_times": {"relaxation_and_ground_state": ["The learned potential PET-MAD, first guess at the structure, which DFT may not use (69 atoms): 28 s on 4 vCPUs (AMD EPYC).", "r²SCAN+rVV10 single point, 2 runs (69 atoms, 3×3×3 k-mesh, spin-polarised): 28 to 29 s each on 16 vCPUs (Intel Xeon).", "r²SCAN+rVV10 relaxation, 5 runs (69 atoms): from 18 s (3×3×3 k-mesh, 3 steps) to 74 s (3×3×3 k-mesh, 17 steps) on 16 vCPUs (Intel Xeon), summing to 3.9 min.", "r²SCAN+rVV10 single point with band energies, 2 runs (69 atoms, 3×3×3 k-mesh): 27 s (bands at 26 k-points) and 38 s (bands at 28 k-points) on 16 vCPUs (Intel Xeon).", "Together these used 96 vCPU-minutes."]}}